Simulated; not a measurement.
{"formula": "Fe3GaSn2", "space_group": "P6/mmm", "property": "plasma frequency and Fermi velocity", "method": {"name": "r²SCAN", "program": "The DFT code and BoltzTraP2 26.3.1", "known_error": "In our tests on 28 metals, its plasma frequencies missed the measured ones by 13% in the median and were mostly too high, most of all in the magnets Fe and FeSn, at 1.7 and 2.6 times the measured."}, "notes": ["BoltzTraP2 interpolated the bands from 222 irreducible k-points. The sums over the Fermi surface are at 300 K, without spin–orbit coupling. The plasma frequency is Drude's, unscreened. All electrons are taken to have one mean free path λ, which isn't calculated. Correlations that make electrons heavier are left out.", "These are the figures of the magnetic order that is given, and can change much with that order.", "The remaining notes are on the crystal's structure and ground state.", "r²SCAN puts the magnetic metals Cr, Fe and Co too low in energy beside many of their compounds, so one that has been made can seem unstable, most of all where that element is among its competing phases. r²SCAN puts grey tin, the reference for Sn, about 0.1 eV per atom too far below white tin, the metal (against the real difference in Mehl et al., arXiv:2010.07168). So a metal's formation energy can be about 0.1 eV too high for each Sn atom, as our fit to measured intermetallics also finds, with a wide scatter. That changes its energy above the hull only where elemental Sn is a competing phase.", "r²SCAN can give a metal moments that are too large, or that the real one lacks, and can choose the wrong order."], "structure": {"cell": {"a": 5.132, "c": 4.511}, "sites": [["Fe", "3f", 0.5, 0, 0], ["Ga", "1a", 0, 0, 0], ["Sn", "2d", "1/3", "2/3", 0.5]], "relaxed_in": "r²SCAN", "starting_structure": "a calculated one, made by putting other elements into a structure from the Materials Project or the Crystallography Open Database and relaxing it with the learned potential PET-OMat"}, "values": {"plasma_frequency_eV": 2.52, "rms_fermi_velocity_1e5_m_per_s": 3.65, "resistivity_times_mean_free_path_1e-16_ohm_m2": 29.3, "lowest_plasma_frequency_eV": 1.88, "highest_plasma_frequency_eV": 2.79, "resistivity_times_mean_free_path_along_best_axis_1e-16_ohm_m2": 22.9, "resistivity_times_mean_free_path_along_worst_axis_1e-16_ohm_m2": 65.4}, "ground_state": {"method": "r²SCAN", "program": "dft", "energy_above_hull_meV_per_atom": 86, "magnetic_order": "antiferromagnetic"}, "notes_on_the_results": {"notes": ["The plasma frequency is 2.79 eV in the ab plane and 1.88 along c, with a root mean square of 2.52.", "The resistivity times λ is 22.9 × 10⁻¹⁶ Ω m² in the ab plane and 65.4 along c, with a harmonic mean of 29.3."]}, "run_times": {"this_property": ["r²SCAN single point with band energies, 5 runs (12 atoms, 600 k-points, spin-polarised): from 14 s (bands at 36 k-points) to 30 s (bands at 320 k-points) on 16 vCPUs (AMD EPYC), summing to 1.9 min.", "BoltzTraP2, band interpolation and Boltzmann transport, 3 runs (12 atoms, 12 bands): from 4 s (36 irreducible k-points) to 4 s (222 irreducible k-points) on 4 vCPUs (AMD EPYC), summing to 12 s.", "Together these used 31 vCPU-minutes."]}}